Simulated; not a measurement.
{"formula": "C12H12CoN8", "space_group": "P2_1/c", "property": "relaxed structure and formation energy", "method": {"name": "r²SCAN+rVV10", "program": "dft", "known_error": "On molecular and organic crystals with hydrogen in our tests, none with a Hubbard U, it put 14 formation energies 0.1 eV per atom below their measured enthalpies, and made volumes 5% too small, on average. Its competing phases and elements may have used one too. Put on one zero, their energies agreed within 0.13 meV per atom in nine of ten, but about one magnetic run in fifty ended in another state."}, "notes": ["The hull is built from a list of measured and predicted phases of these elements, in the same method. Most of those were relaxed by a learned potential and then loosely by DFT, which in a few left the potential's cell as it was.", "In our tests the cohesive energies of 22 transition metals missed by 0.4 eV per atom on average, and a compound carries its elements' errors in proportion.", "The formation energy leaves out zero-point energy, which matters with so much hydrogen, and in our tests those of compounds rich in N–H bonds lay 0.06 to 0.19 eV per atom below their measured enthalpies.", "An organic compound can lie far above the hull and still keep, since its bonds change only over high barriers.", "The groups are judged by their atoms' distances, and leave out bonds to metals.", "A label such as C1 counts that element's sites, in the structure's order.", "The formation energy is relative to ferromagnetic fcc Co (lower in r²SCAN+rVV10 than its usual form), graphite, N₂ molecules and H₂ molecules.", "Our list of phases has no other structure of this formula, so none was compared.", "r²SCAN makes azides too stable beside N₂. In our tests without dispersion, 11 metal azides all came out below their measured formation enthalpies (Gray and Waddington, 1956, Proc. R. Soc. Lond. A 235, 106), by 0.5 to 1.1 eV for each N₃ group. So an azide can seem stable though the real one would release energy by giving off N₂.", "Its gap is called direct or indirect in the zone of the magnetic cell, which is twice as large as the crystal's primitive cell and folds its bands.", "Without a U, the gap in r²SCAN+rVV10 of a compound with moments on an open d shell can be several times too narrow.", "r²SCAN+rVV10 can choose the wrong magnetic order, or give one to a crystal that really has none."], "caution": "Some of these results are doubtful; see the notes after them.", "structure": {"cell": {"a": 11.392, "b": 5.379, "c": 10.294, "beta": 108.43}, "sites": [["Co", "2a", 0, 0, 0], ["C", "4e", 0.2596, 0.171, 0.1946], ["C", "4e", 0.291, 0.1755, 0.8093], ["C", "4e", 0.325, 0.5505, 0.7007], ["C", "4e", 0.385, 0.2583, 0.4272], ["C", "4e", 0.4191, 0.6146, 0.8188], ["C", "4e", 0.4509, 0.0357, 0.4365], ["N", "4e", 0.0507, 0.7234, 0.675], ["N", "4e", 0.073, 0.7327, 0.7938], ["N", "4e", 0.0994, 0.7452, 0.4136], ["N", "4e", 0.1622, 0.2366, 0.0747], ["H", "4e", 0.1318, 0.0864, 0.5802], ["H", "4e", 0.1912, 0.2307, -0.0093], ["H", "4e", 0.2441, -0.0008, 0.8052], ["H", "4e", 0.301, 0.6738, 0.6127], ["H", "4e", 0.4074, 0.114, 0.0128], ["H", "4e", 0.4678, 0.7869, 0.8175]], "relaxed_in": "r²SCAN+rVV10", "before_relaxation": {"source": "a measured one from the Crystallography Open Database", "space_group": "P2_1/c", "cell": {"a": 12.004, "b": 5.444, "c": 10.489, "beta": 111.49}, "sites": [["Co", "2a", 0, 0, 0], ["C", "4e", 0.2583, 0.1709, 0.1944], ["C", "4e", 0.2896, 0.1848, 0.8096], ["C", "4e", 0.3227, 0.5425, 0.6989], ["C", "4e", 0.384, 0.2487, 0.4281], ["C", "4e", 0.4177, 0.6067, 0.8176], ["C", "4e", 0.4498, 0.0359, 0.4356], ["N", "4e", 0.0594, 0.7215, 0.6789], ["N", "4e", 0.074, 0.7365, 0.7946], ["N", "4e", 0.0931, 0.7419, 0.4129], ["N", "4e", 0.1585, 0.235, 0.0715], ["H", "4e", 0.1341, 0.1136, 0.584], ["H", "4e", 0.1865, 0.246, 0.003], ["H", "4e", 0.2472, 0.0413, 0.8082], ["H", "4e", 0.3023, 0.6431, 0.622], ["H", "4e", 0.4038, 0.1501, 0.0047], ["H", "4e", 0.461, 0.7487, 0.8181]]}}, "values": {"formation_energy_eV_per_atom": 0.048, "energy_above_hull_meV_per_atom": 241, "cohesive_energy_eV_per_atom": 4.92, "band_gap_eV": 1.26, "gap_is_direct": false, "least_direct_gap_eV": 1.31, "density_g_per_cm3": 1.82, "volume_Å3_per_atom": 9.07, "magnetic_order": "antiferromagnetic", "kind_of_order_is_decided_in_this_method": true, "net_moment_μB_per_formula_unit": 0.0, "covalent_groups_of_non_metals_per_formula_unit": {"C12H12N2": 1, "N3": 2}, "dimensions_of_bonding": 3, "is_polar": false, "nearest_neighbours_Å": {"N–H": 1.02, "C–H": 1.08, "N–N": 1.17, "C–C": 1.39, "Co–N": 2.09}, "neighbours": {"Co": "6 N (2 at 2.09, 2 at 2.11 and 2 at 2.17 Å) [CoN₆ octahedron, angles 87 to 93°]", "C1": "2 C at 1.39 and 1.40 Å and 1 N at 1.42 Å", "C2, C3, C4 and C5": "1 H at 1.08 to 1.09 Å and 2 C at 1.39 to 1.40 Å (C–C–C 120 to 122°)", "C6": "3 C (2 at 1.40 and 1 at 1.48 Å)", "N1 and N3": "1 N at 1.17 to 1.18 Å and 1 Co at 2.09 to 2.11 Å (N–N–Co 121 to 147°)", "N2": "2 N at 1.17 and 1.18 Å (176° apart)", "N4": "2 H at 1.02 Å (106° apart), 1 C at 1.42 Å and 1 Co at 2.17 Å (C–N–Co 120°)", "H1": "1 N at 1.02 Å, facing 1 N at 2.46 Å (N–H···N 130°)", "H2": "1 N at 1.02 Å", "H3, H4, H5 and H6": "1 C at 1.08 to 1.09 Å"}, "lowest_mixture_of_other_formulas": [{"formula": "C3H6N6", "space_group": "P2_1/c", "share_of_atoms": 0.455, "formation_energy_eV_per_atom": -0.23}, {"formula": "C", "share_of_atoms": 0.273}, {"formula": "NH3", "space_group": "P2_13", "share_of_atoms": 0.242, "formation_energy_eV_per_atom": -0.365, "structure_is_from": "the Materials Project"}, {"formula": "Co", "share_of_atoms": 0.03}], "energy_above_that_mixture_meV_per_atom": 241}, "measured": ["Measured at 295 K: a = 12.004 Å, b = 5.444 Å, c = 10.489 Å and β = 111.49° (Inorganica Chimica Acta, 2013; COD 1513195). The relaxed volume is 6.2% smaller. In the measured cell, the relaxed fractional coordinates put every atom but H within 0.10 Å of its measured place, and every H within 0.24 Å. A measured place of H is often rough, above all where it was found with X-rays, which hardly see H and put it too near the atom that it is bonded to."], "notes_on_the_results": {"notes": ["DFT reaches this structure both by itself and after a learned potential has taken the relaxation's first steps. No distortion of lower symmetry was looked for, except any that an order of spins or orbitals brings, so the crystal may be unstable against one.", "Its volume ends 6% smaller than in the measured structure from which it began.", "Against the structure on which the magnetic orders were first compared, the lowest one's relaxation strains the crystal by up to 1.3% and shifts atoms by up to 0.09 Å."]}, "run_times": {"relaxation_and_ground_state": ["The learned potential PET-OMat, first guess at the structure, which DFT may not use (66 atoms): 35 s on 4 vCPUs (AMD EPYC).", "r²SCAN+rVV10 single point, 14 runs: from 12 s (66 atoms, 12 k-points, light settings) to 77 s (132 atoms, 40 k-points, spin-polarised) on 16 vCPUs (AMD EPYC), summing to 8.0 min.", "r²SCAN+rVV10 relaxation, 4 runs (spin-polarised): from 33 s (66 atoms, 36 k-points, 2 steps) to 99 s (132 atoms, 15 k-points, 9 steps) on 16 vCPUs (AMD EPYC), summing to 4.6 min.", "r²SCAN+rVV10 single point with band energies, 2 runs (132 atoms, 40 k-points, spin-polarised): 2.2 min (bands at 28 k-points) and 2.3 min (bands at 33 k-points) on 16 vCPUs (AMD EPYC).", "Together these used 4.6 vCPU-hours."]}}